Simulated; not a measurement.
{"formula": "VSiTe", "space_group": "P4/nmm", "property": "Bader charges", "method": {"name": "r²SCAN+rVV10, with Bader's analysis of the density", "program": "our DFT code", "known_error": "In our tests on over 100 crystals, our DFT code's and VASP's mean charges of an element differed by 0.01 e in the median, and by about 0.3 e at most, in perchlorates, where our DFT code's match a calculation with all the electrons."}, "notes": ["A Bader charge is not an oxidation state: in a salt it's usually smaller, and in an alloy it also counts how the atoms share the space.", "Our own script averages the atoms' charges, and gives any maximum of the density on a bond between two like atoms of a non-metal or metalloid to those atoms.", "Electrons between the atoms, as in an electride, count as an atom's unless the density has a maximum there.", "The values leave out spin–orbit coupling."], "caution": "The crystal's structure or ground state is in some doubt; see the notes after the results.", "structure": {"origin_choice": 2, "cell": {"a": 3.442, "c": 9.741}, "sites": [["V", "2c", 0.25, 0.25, 0.1914], ["Si", "2a", 0.75, 0.25, 0], ["Te", "2c", 0.25, 0.25, 0.6684]], "relaxed_in": "r²SCAN+rVV10", "starting_structure": "a calculated one from the Alexandria database"}, "values": {"mean_charges_e": {"V": 1.03, "Si": -0.42, "Te": -0.61}, "mean_basin_volumes_Å3": {"V": 10.9, "Si": 15.3, "Te": 31.5}}, "ground_state": {"method": "r²SCAN+rVV10", "program": "our DFT code", "energy_above_hull_meV_per_atom": 150, "magnetic_order": "antiferromagnetic"}, "notes_on_the_results": {"notes": ["The remaining notes are on the crystal's structure and ground state.", "DFT often gives a metal weak moments that the real one lacks, so this one's may not be real."]}, "run_times": {"this_property": ["Our DFT code, r²SCAN+rVV10 single point with Bader charges (12 atoms, 384 k-points, spin-polarised): 34 s on 16 vCPUs (AMD EPYC)."]}}